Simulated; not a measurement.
{"formula": "NaNi2IO6", "space_group": "R3", "property": "band gap", "method": {"name": "HSE06, without phonons or spin–orbit coupling, but for the values that name the coupling", "program": "dft", "known_error": "In our tests on 44 magnetic insulators of 3d metals, HSE06 missed the measured gap, mostly an edge of absorption, by 0.7 eV on average, and was usually too wide."}, "notes": ["The least direct gap is taken within one spin.", "HSE06's band edges were sought on its k-mesh, at points where the ground state's bands lie at or near their edges, and where its own levels pointed to a narrower gap. So a place that symmetry doesn't fix is usually taken from those bands, and is only rough.", "Excitations within a partly filled d shell can absorb light far below this gap.", "That is with the moments along c, and is only an estimate, since a magnet's band edges may be other states in the two methods.", "Coordinates of k are in the reciprocal axes of the conventional cell.", "The remaining notes are on the crystal's structure and ground state.", "r²SCAN+U can choose the wrong magnetic order, or give one to a crystal that really has none."], "structure": {"cell": {"a": 5.193, "c": 14.294}, "sites": [["Na", "3a", 0, 0, 0], ["Ni", "3a", 0, 0, 0.2016], ["Ni", "3a", 0, 0, 0.7139], ["I", "3a", 0, 0, 0.5183], ["O", "9b", 0.0258, 0.3496, 0.1163], ["O", "9b", 0.0689, 0.6993, 0.2688]], "relaxed_in": "r²SCAN+U (U = 2.4 eV on Ni)", "starting_structure": "a calculated one from the Alexandria database"}, "values": {"band_gap_eV": 3.43, "gap_type": "between opposite spins", "valence_top_at": "near k = (0, 0, 1.14)", "conduction_bottom_at": "Γ", "least_direct_gap_eV": 3.56, "least_direct_gap_at": "Γ", "band_gap_with_spin_orbit_eV": 3.44, "sizes_of_the_largest_moments_within_atomic_spheres_μB": {"Ni": 1.72}}, "ground_state": {"method": "r²SCAN+U", "program": "dft", "energy_above_hull_meV_per_atom": 0, "band_gap_eV": 2.36, "band_gap_with_spin_orbit_eV": 2.37, "magnetic_order": "ferrimagnetic"}, "notes_on_the_results": {"notes": ["The valence top is in the spin of the positive moments, and the conduction bottom in the other.", "The gap with spin–orbit coupling is HSE06's, plus the 0.01 eV that the coupling adds to the gap in r²SCAN+U on this structure.", "The remaining notes are on the crystal's structure and ground state.", "Its opposed Ni moments are equal, as in an antiferromagnet, and it counts as ferrimagnetic only because no symmetry relates their sites."]}, "run_times": {"this_property": ["HSE06 single point with band energies (10 atoms, 4×4×4 k-mesh, bands at 2 k-points, spin-polarised): 42 s on 16 vCPUs (AMD EPYC)."]}}